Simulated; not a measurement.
{"formula": "ZrSe2", "space_group": "P6_3mc", "property": "electronic permittivity and Born charges", "method": {"name": "HSE06 perturbation theory, with the ions held, on the structure from r²SCAN+rVV10", "program": "dft", "known_error": "In our tests of HSE06 on 19 crystals without moments, the electronic permittivity was typically 2% from the measured one, and at worst 35% too low."}, "notes": ["Those differ slightly, which adds to the error of any difference between the runs, and can by itself fail a check.", "The indices and the reflectance, at normal incidence, hold well below the gap and above the vibrations, and the polarisability is by Clausius and Mossotti's relation. A single permittivity is a mean over directions, and the single index and the reflectance follow from the mean electronic permittivity. The principal indices are listed lowest first, and the birefringence is their spread.", "Tensors have x along a and y in the plane of a and b, and a Born tensor is that of the atom at its site's listed position, with a row for each direction of the field. An element's sites are numbered in the structure's order.", "The structure's stability wasn't tested in HSE06."], "caution": "Some of these results are doubtful; see the notes after them.", "values": {"electronic_permittivity": 9.2, "refractive_index": 3.03, "principal_refractive_indices": [2.344, 3.324, 3.324], "birefringence": 0.981, "reflectance_below_the_gap": 0.254, "electronic_polarisability_Å3_per_formula_unit": 13.6, "electronic_permittivity_tensor": [[11.1, 0, 0], [0, 11.1, 0], [0, 0, 5.49]], "born_charges_e": [{"site": "Zr", "mean": 5.25, "tensor": [[6.98, 0, 0], [0, 6.98, 0], [0, 0, 1.8]]}, {"site": "Se1", "mean": -2.64, "tensor": [[-3.49, 0, 0], [0, -3.49, 0], [0, 0, -0.95]]}, {"site": "Se2", "mean": -2.61, "tensor": [[-3.49, 0, 0], [0, -3.49, 0], [0, 0, -0.84]]}]}, "structure": {"cell": {"a": 3.791, "c": 12.539}, "sites": [["Zr", "2b", "1/3", "2/3", 0], ["Se", "2a", 0, 0, 0.1252], ["Se", "2b", "1/3", "2/3", 0.3752]], "relaxed_in": "r²SCAN+rVV10", "starting_structure": "a calculated one from the Open Quantum Materials Database"}, "ground_state": {"method": "r²SCAN+rVV10", "program": "dft", "energy_above_hull_meV_per_atom": 6, "magnetic_order": "none"}, "notes_on_the_results": {"notes": ["The field's first k-mesh was too coarse, so HSE06's response is from a finer one.", "Where the gap without exact exchange is narrow or closed, as it is here, HSE06's electronic permittivity can be far off.", "The remaining notes are on the crystal's structure and ground state.", "The crystal's relaxation began in space group Cmc2_1 with 6 atoms in the primitive cell, and ended within 0.03 Å of the higher symmetry of space group P6_3mc.", "The crystal lies 6 meV per atom above another structure of this formula, one from the Materials Project in space group P-3m1.", "At its size, the gap in r²SCAN+rVV10 is typically 20 to 40% too narrow, by our tests, and can be under half the real one."]}, "run_times": {"this_property": ["HSE06 single point (6 atoms, 48 k-points): 13 s on 16 vCPUs (AMD EPYC).", "HSE06 DFPT permittivity and Born charges with their ground state (6 atoms, 48 k-points): 14 min on 16 vCPUs (AMD EPYC).", "r²SCAN DFPT permittivity and Born charges with their ground state (6 atoms, 48 k-points): 1.8 min on 4 vCPUs (AMD EPYC).", "r²SCAN DFPT permittivity and Born charges with their ground state (6 atoms, 144 k-points, 588-point k-mesh for the density and further k-points of its own for the field's response): 79 s on 16 vCPUs (AMD EPYC).", "HSE06 DFPT permittivity and Born charges with their ground state (6 atoms, 243 k-points, further k-points of its own for the field's response): 5.4 min on 32 vCPUs (AMD EPYC).", "Together these used 7.2 vCPU-hours."]}}